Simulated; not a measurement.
{"formula": "Sb2S3", "space_group": "C2/m", "property": "point defect", "of": {"defect": "Sn on Sb's site", "site": ["Sb", "4i", 0.2461, 0, 0.6832]}, "method": {"name": "DD-RSH-CAM supercell at one k-point, with the atoms held where r²SCAN+rVV10 left them after a search in PBEsol, and corrected for its size", "program": "VASP 6.6.1, with our DFT code for the band gap and the permittivities, and pydefect 0.10.1 for the correction", "known_error": "Seventeen donors' levels were 0.19 eV from measured ones on average, but the six deeper than 0.1 eV were 0.4 off and the worst 1.7."}, "notes": ["VASP then ran DD-RSH-CAM on four of the defect's structures and on the perfect cell, with the atoms held. Those are the states that were stable in r²SCAN or might become so, and the hybrid hasn't tested any other charge. The valence-band top is the perfect cell's highest level, moved by r²SCAN's step from its k-point to the true top, and the gap of 1.8 eV is DD-RSH-CAM's by our DFT code. These values leave out spin–orbit coupling, which narrows the ground state's gap by 0.04 eV. DD-RSH-CAM's share of exact exchange falls from 100% at short range to 11% at long range, which is the inverse of the crystal's electronic permittivity, and is half way between at 0.4 Å.", "Only the nearest neighbours are listed, so longer bonds may be left out.", "The remaining notes are on the crystal's structure and ground state.", "The gap in r²SCAN+rVV10 is typically 20 to 30% too narrow, by our tests."], "caution": "Some of these results are doubtful; see the notes after them.", "structure": {"cell": {"a": 14.374, "b": 3.793, "c": 9.482, "beta": 97.82}, "sites": [["Sb", "4i", 0.0068, 0, 0.2928], ["Sb", "4i", 0.2461, 0, 0.6832], ["S", "4i", 0.1509, 0, 0.1715], ["S", "4i", 0.3533, 0, 0.5034], ["S", "4i", 0.4301, 0, 0.1468]], "relaxed_in": "r²SCAN+rVV10", "starting_structure": "a guess, made by putting other elements into another crystal's structure, and relaxing or resizing it with learned potentials"}, "values": {"host_band_gap_eV": 1.84, "stable_charges": [1, -1], "further_charges_may_be_stable": true, "transition_levels": [{"charges": "+1/-1", "above_valence_band_eV": 0.55, "below_conduction_band_eV": 1.29}]}, "ground_state": {"method": "r²SCAN+rVV10", "program": "our DFT code", "energy_above_hull_meV_per_atom": 41, "magnetic_order": "none"}, "notes_on_the_results": {"notes": ["Charges from +1 to −1 were calculated, in a supercell of 50 atoms whose images lie 9.5 Å apart. There, at one mean-value k-point, away from Γ, VASP relaxed nine defect structures with PBEsol, and then, with r²SCAN+rVV10, the best at each charge that the defect held. A relaxation stops, often at its first step in the second functional, once it is predicted to gain under 4 meV more in the first or 8 meV in the second, and that gain is counted. One that runs out of steps may have up to 50 meV left. The size correction (after Kumagai and Oba) uses a static permittivity of 7 to 92 by axis. Of two sites it is on the one that is lowest at a charge of −1, by 0.07 eV in PBEsol. Its other charges were started only there, and on another site its levels may differ.", "As the Fermi level rises through the gap, the defect's charge goes from +1 to −1. (+1/−1) lies 0.55 eV above the valence-band top and 1.29 eV below the conduction-band bottom. It takes more than one electron at once, but there the charge 0 lies 0.09 eV higher, so near that a negative U isn't shown.", "Counting from the valence-band top, the study from r²SCAN+rVV10's energies, in HSE06's gap of 1.8 eV, has (+1/−1) at 0.51 eV. That puts (+1/−1) 1.26 eV below HSE06's conduction-band bottom.", "At a charge of −1, it has 5 S at 2.58 to 2.92 Å, where Sb had 5 S at 2.45 to 2.84 Å. At a charge of +1, it has 5 S at 2.39 to 2.61 Å, where Sb had 5 S at 2.45 to 2.84 Å, and lies 0.5 Å off the site.", "The remaining notes are on the crystal's structure and ground state.", "Started from a learned potential's guess instead, DFT relaxes the crystal into another form, with space group C2/m and 24.91 Å³ per atom, which is 13 meV per atom lower.", "The crystal lies 41 meV per atom above another structure of this formula, one from the Materials Project in space group Pnma."]}, "run_times": {"this_property": ["Our DFT code, r²SCAN DFPT permittivity and Born charges with their ground state (10 atoms, 108 k-points, further k-points of its own for the field's response): 33 s on 16 vCPUs (AMD EPYC).", "Our DFT code, RPA@r²SCAN dielectric matrix at one q-point with its ground state (10 atoms, 3 k-points, 1,068 empty bands, 150 eV screening cutoff): 24 s on 16 vCPUs (AMD EPYC).", "Our DFT code, DD-RSH-CAM single point (10 atoms, 60 k-points): 69 s on 16 vCPUs (AMD EPYC).", "Our DFT code, DD-RSH-CAM's screened stand-in single point with band energies (10 atoms, 60 k-points, bands at 6 k-points): 2.9 min on 16 vCPUs (AMD EPYC).", "Our DFT code, r²SCAN single point, 2 runs (10 atoms): 8 s (40 k-points) and 14 s (144 k-points) on 4 vCPUs (AMD EPYC).", "Our DFT code, r²SCAN single point with band energies (10 atoms, 40 k-points, bands at 98 k-points): 8 s on 16 vCPUs (AMD EPYC).", "Our DFT code, r²SCAN single point with band energies, 4 runs (10 atoms): from 8 s (40 k-points, bands at 10 k-points) to 21 s (80 k-points, bands at 4 k-points) on 4 vCPUs (AMD EPYC), summing to 55 s.", "Our DFT code, HSE06 single point with band energies (10 atoms, 60 k-points, bands at 6 k-points): 2.8 min on 16 vCPUs (AMD EPYC).", "Our DFT code, r²SCAN DFPT Γ-point phonons, permittivity and Born charges with their ground state (10 atoms, 108 k-points, further k-points of its own for the field's response): 50 s on 16 vCPUs (AMD EPYC).", "Our DFT code, r²SCAN DFPT Γ-point phonons with their ground state (10 atoms, 432 k-points): 79 s on 16 vCPUs (AMD EPYC).", "pydefect, finite-size charge corrections, 14 runs: 3 to 5 s each on 4 vCPUs (AMD EPYC), summing to 50 s.", "Its runs, timed or not, include those on the perfect crystal, and the semilocal search for the defect's structures."]}}